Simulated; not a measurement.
{"formula": "Ba4SnTe5", "space_group": "I4/mmm", "property": "refractive index and optical absorption", "method": {"name": "r²SCAN+rVV10 by independent particles, moved to HSE06's gap, without excitons, local fields, phonons or spin–orbit coupling", "program": "dft", "known_error": "In our tests on 54 crystals with direct gaps over 1.2 eV, it missed the refractive index measured below the gap by 3% on average, while Abbe numbers were about a quarter too high, and absorption near the edge was often only half the measured."}, "notes": ["If p, d or f levels of Te form a band edge, spin–orbit coupling mixes them, which can shrink the spread between polarisations.", "The onsets share the error of HSE06's gap. In our tests on 150 semiconductors to which it gave 1 to 4 eV, HSE06 missed the measured gap by 0.3 eV on average, and was up to about 1 eV too narrow in ionic ones.", "Coordinates of k are in the reciprocal axes of the conventional cell.", "The remaining notes are on the crystal's structure and ground state.", "Without spin–orbit coupling, a narrow gap in r²SCAN+rVV10 of a compound of Sb, Te, Hg or Tl can be too wide as well as too narrow.", "With spin–orbit coupling a gap in r²SCAN+rVV10 is usually too narrow, so it needn't be nearer the real one than the gap without."], "caution": "Some of these results are doubtful; see the notes after them.", "structure": {"cell": {"a": 4.884, "c": 34.498}, "sites": [["Ba", "4e", 0, 0, 0.1985], ["Ba", "4e", 0, 0, 0.4023], ["Sn", "2a", 0, 0, 0], ["Te", "2b", 0, 0, 0.5], ["Te", "4e", 0, 0, 0.0953], ["Te", "4e", 0, 0, 0.3003]], "relaxed_in": "r²SCAN+rVV10", "starting_structure": "a calculated one from the Alexandria database"}, "values": {"refractive_index_at_long_wavelengths": 2.88, "electronic_permittivity": 8.27, "refractive_index_at_589_nm": 2.38, "refractive_index_at_589_nm_by_polarisation": {"across c": 2.35, "along c": 3.02}, "birefringence_at_long_wavelengths": 0.326, "birefringence_at_589_nm": 0.666, "abbe_number": null, "onset_of_direct_absorption_at_1_per_μm_eV": 1.41, "onset_above_band_gap_eV": 0.0, "onset_of_direct_absorption_at_10_per_μm_eV": 1.74, "direct_absorption_at_589_nm_per_μm": 30, "efficiency_of_an_ideal_solar_cell_0.5_μm_thick_by_direct_absorption_percent": 32.3}, "ground_state": {"method": "r²SCAN+rVV10", "program": "dft", "energy_above_hull_meV_per_atom": 48, "magnetic_order": "none"}, "notes_on_the_results": {"notes": ["Every transition is moved up by 0.23 eV, which makes the least direct gap 1.41 eV, as in HSE06. That is also its band gap.", "The transition across r²SCAN+rVV10's least direct gap, at the zone-boundary point k = (0.5, 0, 0.5), is allowed: its Kane energy 2|p|²/m is 1.91 eV, as a mean over polarisations (2.9 across c and 0.00 along c).", "Some polarisation reaches 1 per μm at 1.41 eV, and at 2.66 eV all of them do, a spread of 1.24 eV. By axis, it is first reached at 1.41 eV across c and 2.66 eV along c.", "Up to 8 eV, the mean ε₂, smoothed by 0.1 eV, has peaks of 11 at 2.0 eV, 13 at 3.9 eV and 7.1 at 6.0 eV.", "Light of 589 nm lies above the direct gap, so the index there is the real part of a complex one, which we haven't tested and which can change fast with the wavelength. The mean index doesn't rise from 656 nm to 486, where it is 4.18 and 2.63, so it has no Abbe number.", "Sunlight (AM1.5G) offers 32.3 mA/cm² above the band gap of 1.41 eV, of which a film 500 nm thick on a mirror, with no reflection at its front, absorbs 31.4. With only the radiative loss of a perfect absorber with that gap, a film's efficiency would be 32.3%.", "Spin–orbit coupling, which is left out, narrows the least direct gap by 0.15 eV, and may move the onsets by as much.", "The remaining notes are on the crystal's structure and ground state.", "Another structure of this formula, one from Alexandria in space group I4, lies 14 meV per atom below the crystal."]}, "run_times": {"this_property": ["HSE06 single point with band energies (10 atoms, 49 k-points, bands at 4 k-points): 27 s on 16 vCPUs (AMD EPYC).", "r²SCAN+rVV10 single point with independent-particle optics (10 atoms, 49 k-points, 156 bands, k·p interpolation between the k-points): 64 s on 4 vCPUs (AMD EPYC).", "r²SCAN+rVV10 single point with independent-particle optics (10 atoms, 49 k-points, 1 k-point for the optics, 39 empty bands): 28 s on 4 vCPUs (AMD EPYC).", "Together these used 13 vCPU-minutes."]}}